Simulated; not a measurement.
{"formula": "PdTaF6", "space_group": "I4/mmm", "property": "magnetocrystalline anisotropy and orbital moments", "method": {"name": "r²SCAN with spin–orbit coupling", "program": "dft", "known_error": "Our tests hardly cover such a crystal, and so don't give its error."}, "notes": ["These values belong to the calculated collinear order, which may well not be the real one, and another order would have others.", "With 4d and 5d ions we have set three insulators against measurements, whose sizes are uncertain by a factor of two or three. For SrRu₂O₆ and NaOsO₃ r²SCAN gave the measured easy axis, but a smaller size, by up to about five times, or fifteen with canting left out. For (NH₄)₂ReF₆, with rubidium standing in for its ammonium, it gave about twice the size that a powder's susceptibility suggests, and the other sign.", "The finest k-mesh has 343 points, with a smearing of 0.05 eV.", "The remaining notes are on the crystal's structure and ground state.", "r²SCAN can choose the wrong magnetic order, or give one to a crystal that really has none."], "caution": "Some of these results are doubtful; see the notes after them.", "values": {"spin_magnetisation_T": 0.07}, "structure": {"cell": {"a": 6.246, "c": 8.263}, "sites": [["Pd", "2a", 0, 0, 0], ["Ta", "2b", 0, 0, 0.5], ["F", "4e", 0, 0, 0.2676], ["F", "8h", 0.2848, 0.2848, 0]], "relaxed_in": "r²SCAN", "starting_structure": "a calculated one from the Alexandria database"}, "ground_state": {"method": "r²SCAN", "program": "dft", "energy_above_hull_meV_per_atom": 103, "magnetic_order": "ferromagnetic", "kind_of_order_is_decided_in_this_method": false}, "notes_on_the_results": {"notes": ["These values may be far off, even in sign, since it is an insulator whose Pd has 5 of one spin's d orbitals, and 4 of the other's, over 80% full.", "The anisotropy is from self-consistent runs with spin–orbit coupling, since second variation fails for it. In r²SCAN, without the coupling, the spin moments within atomic spheres are Pd 0.81 μB. Without spin–orbit coupling, and on a rough k-mesh, the gap is about 0.8 eV. With the coupling, the narrowest in the self-consistent runs is 0.72 eV.", "The spins come out lying in the plane at right angles to c. Along c they cost 0.94 meV per magnetic atom more, so K = −0.93 MJ/m³.", "No orbital moments are given, since they come from second variation, which fails for this crystal.", "The anisotropy field 2|K|/M would be 32.4 T, but no field, magnetic hardness or energy product is given as a value where μ₀M is under 0.2 T.", "The anisotropy is for 0 K, and includes the dipolar energy. The anisotropy belongs to the distorted crystal, and can be quite different in space group Fm-3m, with which the relaxation began.", "The remaining notes are on the crystal's structure and ground state.", "The crystal's relaxation began in space group Fm-3m with 8 atoms in the primitive cell, and didn't keep that symmetry.", "The magnetic order is undecided, since the lowest states are too close to rank with confidence.", "The gap depends on the order: in r²SCAN and on the same k-points, another state, with opposed spins and no net moment, has a gap that is 0.06 eV wider.", "Without a U, the gap in r²SCAN of a compound with moments on an open d shell can be several times too narrow."]}, "run_times": {"this_property": ["r²SCAN single point with force-theorem magnetic anisotropy, stopped by an error (8 atoms, 5×5×5 k-mesh, spin-polarised): 7 s on 16 vCPUs (AMD EPYC).", "r²SCAN single point (8 atoms, 5×5×5 k-mesh, spin-polarised): 33 s on 4 vCPUs (Intel Xeon).", "pymatgen, Ewald sums of magnetic dipoles: 1 s on 4 vCPUs (AMD EPYC).", "r²SCAN+SOC single point, 3 runs (8 atoms, 5×5×5 k-mesh): 66 s to 2.6 min each on 4 vCPUs (Intel Xeon), summing to 5.5 min.", "r²SCAN+SOC single point, 3 runs (8 atoms, 7×7×7 k-mesh): 45 to 69 s each on 16 vCPUs (Intel Xeon), summing to 2.9 min.", "Together these used 72 vCPU-minutes."]}}